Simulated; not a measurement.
{"formula": "Ni2RhCu", "space_group": "P4/mmm", "property": "magnetic ground state among collinear orders", "method": {"name": "r²SCAN", "program": "dft", "known_error": "On metals of V to Ni other than oxides and halides in our tests, it told rightly whether a magnet has a net moment or is an antiferromagnet in 82 of 96, made strong magnets' net moments 14% too large on average, and gave moments to 13 of 22 that have no magnetic order. Its competing phases and elements may have used any of our builds. Put on one zero, their energies agreed within 0.13 meV per atom in nine of ten, but about one magnetic run in fifty ended in another state."}, "notes": ["The moments are spins alone, and a site's is that within a sphere whose radius is about 0.4 of its atom's shortest bond.", "Moments that are too large can reverse the polarisation's sign, as they do in iron.", "In our tests r²SCAN made most magnetic metals' net moments too large, a few by over half. A weak moment can be several times too large, and even a large one may not be real."], "caution": "Some of these results are doubtful; see the notes after them.", "structure": {"cell": {"a": 2.599, "c": 6.926}, "sites": [["Ni", "2g", 0, 0, 0.2579], ["Rh", "1c", 0.5, 0.5, 0], ["Cu", "1d", 0.5, 0.5, 0.5]], "relaxed_in": "r²SCAN", "starting_structure": "a calculated one from the Alexandria database"}, "values": {"magnetic_order": "ferromagnetic", "kind_of_order_is_decided_in_this_method": false, "net_moment_μB_per_formula_unit": 2.28, "magnetisation_T": 0.57, "site_moments_μB": {"Ni": 0.76, "Rh": 0.91}, "spin_polarisation_at_fermi_level_percent": -39, "list_of_orders": [{"order": "parallel spins", "energy_meV_per_magnetic_atom": 0}, {"order": "spins opposed in none of the Ni–Rh pairs at 2.56 Å, none of the Ni–Ni pairs at 2.60 Å and all at 3.36 Å", "energy_meV_per_magnetic_atom": 5.2}, {"order": "spins opposed in 1/4 of the Ni–Rh pairs at 2.56 Å, 1/4 of the Ni–Ni pairs at 2.60 Å and half at 3.36 Å (0.2 to 0.7 μB on Ni and 0.5 μB on Rh)", "energy_meV_per_magnetic_atom": 52}]}, "ground_state": {"method": "r²SCAN", "program": "dft", "energy_above_hull_meV_per_atom": 41}, "notes_on_the_results": {"notes": ["By their coarse meshes of k-points, the list's energies can be several meV off.", "The polarisation is averaged over about 0.1 eV, and is negative since it favours the minority spin.", "The magnetic order is undecided, since the lowest states are too close to rank with confidence. One of them has opposed spins and no net moment, and the values are for another.", "This is the lowest state found from 15 collinear starts. The list's distances and energies, per Ni or Rh atom, are from rougher runs with fewer k-points, on the structure relaxed from parallel spins. With the full k-points, and relaxed only where that promised a gain, the best other state lies 3.3 meV per Ni or Rh atom higher. The list leaves out further states, from +64 up.", "The ground state leaves out spin–orbit coupling, which is strong on Rh, and can change or remove the moments, and with them the order and any gap."]}}